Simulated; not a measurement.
{"formula": "Rb5Br4Cl", "space_group": "I4/mmm", "property": "effective masses", "method": {"name": "r²SCAN+rVV10 without spin–orbit coupling or phonons, as the bare bands' conductivity masses, averaged over each edge's carriers at 300 K", "program": "The DFT code and BoltzTraP2 26.3.1", "known_error": "We have no test on bands as narrow as its holes', whose masses depend strongly on the functional, and whose real carriers often hop as small polarons, while in our tests the electrons' masses of 12 semiconductors were 8% off HSE06's."}, "notes": ["A carrier's mass is the harmonic mean over directions.", "The distance to the next band is the least at one k-point, among the states within 0.1 eV of the edge.", "Spin–orbit coupling splits a degenerate valence top, and can make the holes' density-of-states mass lighter.", "The remaining notes are on the crystal's structure and ground state.", "The gap of a halide in r²SCAN+rVV10 is typically 25 to 35% too narrow, by our tests."], "values": {"electron_mass_mₑ": 0.4, "electron_masses_by_direction_mₑ": {"in the ab plane": 0.39, "along c": 0.4}, "electron_density_of_states_mass_mₑ": 0.39, "effective_density_of_conduction_states_at_300_K_per_cm3": 6.1e+18, "conduction_bottom_at": "Γ", "distance_to_the_next_conduction_band_eV": 0.54, "hole_mass_mₑ": 3.2, "hole_masses_by_direction_mₑ": {"in the ab plane": 2.2, "along c": 32}, "hole_density_of_states_mass_mₑ": 5.3, "effective_density_of_valence_states_at_300_K_per_cm3": 3.1e+20, "valence_top_at": "Γ", "distance_to_the_next_valence_band_eV": 0.0}, "structure": {"cell": {"a": 4.805, "c": 33.927}, "sites": [["Rb", "2a", 0, 0, 0], ["Rb", "4e", 0, 0, 0.2], ["Rb", "4e", 0, 0, 0.4027], ["Br", "4e", 0, 0, 0.0994], ["Br", "4e", 0, 0, 0.3011], ["Cl", "2b", 0, 0, 0.5]], "relaxed_in": "r²SCAN+rVV10", "starting_structure": "a calculated one from the Alexandria database"}, "ground_state": {"method": "r²SCAN+rVV10", "program": "dft", "energy_above_hull_meV_per_atom": 8, "magnetic_order": "none"}, "notes_on_the_results": {"notes": ["Two bands meet at the valence top, to within 5 meV."]}, "run_times": {"this_property": ["r²SCAN+rVV10 single point with band energies (10 atoms, 25 k-points, bands at 22 k-points): 9 s on 4 vCPUs (AMD EPYC).", "r²SCAN+rVV10 single point with band energies, 5 runs (10 atoms, 25 k-points): from 5 s (bands at 82 k-points) to 14 s (bands at 320 k-points) on 16 vCPUs, summing to 46 s.", "BoltzTraP2, band interpolation and Boltzmann transport (10 atoms, 14 bands, 230 irreducible k-points): 8 s on 4 vCPUs (Intel Xeon).", "Together these used 13 vCPU-minutes."]}}